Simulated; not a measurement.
{"formula": "Zr3AlN", "space_group": "Cmcm", "property": "phonon spectrum", "method": {"name": "harmonic phonons by finite displacements in r²SCAN", "program": "The DFT code for the forces and phonopy 4.13 for the interpolation, with our own scripts for the force constants and sums", "known_error": "In our tests on crystals that r²SCAN makes metals without moments, the entropy at 298 K was typically 2% from the measured one and at worst 13% too low (13 crystals), the highest optical frequency at Γ, without any longitudinal shift, typically 4% and at worst 14% (14), and the zone's boundary wasn't tested."}, "notes": ["The force constants are from frozen waves at 6 distinct wavevectors, on a superlattice that is at least 6 Å across.", "The electrons are smeared by 0.15 eV, which weakens any anomaly that comes from the Fermi surface.", "On a superlattice under 10 Å across the displacements may be off by 5% or more, since it has few of the long waves on which they rest.", "The sums over the modes are given whether or not the crystal survives to each temperature, and leave out anharmonicity, thermal expansion and the electrons' part.", "The k-points can move a metal's low modes far: in our tests a denser mesh raised one by half in one metal, and made a large imaginary one real in another.", "An instability that the Fermi surface causes between the calculated wavevectors could be missed, as could a weak one to a uniform strain.", "The Debye temperature is that of a Debye spectrum with the same mean frequency, and can lie far from the usual one, which rests on the sound waves.", "The dispersion's lines are in the reciprocal axes of the conventional cell, and run from Γ up to the wave that doubles the primitive cell. A point with * is interpolated, which is least sure for the lowest branches, and can make a real mode imaginary. On a superlattice under 10 Å across, a low mode with * can be off by half or more, as one was in our test of HfVGe.", "Wavevectors q are in the reciprocal axes of the conventional cell."], "values": {"has_imaginary_modes": false, "highest_frequency_cm-1": 507, "optical_frequencies_at_gamma_cm-1": [121, 127, 129, 137, 156, 158, 163, 163, 175, 176, 187, 203, 207, 231, 241, 266, 267, 303, 311, 312, 314, 441, 460, 461, 500, 502, 507], "frequencies_at_zone_boundary_cm-1": {"q = (0, 0, 1/2)": [72, 72, 76, 76, 111, 111, 145, 145, 154, 154, 172, 172, 194, 194, 194, 194, 238, 238, 266, 266, 308, 308, 313, 313, 451, 451, 480, 480, 503, 503], "q = (1, 0, 1/2)": [85, 85, 121, 121, 123, 123, 148, 148, 158, 158, 167, 167, 183, 183, 207, 207, 230, 230, 267, 267, 306, 306, 316, 316, 454, 454, 471, 471, 500, 500], "q = (1, 0, 0)": [101, 102, 104, 113, 121, 133, 138, 143, 144, 159, 173, 174, 184, 189, 190, 215, 216, 245, 266, 269, 308, 311, 314, 319, 441, 449, 466, 495, 499, 504], "q = (1/2, 1/2, 0)": [105, 109, 145, 149, 151, 155, 163, 172, 174, 181, 182, 183, 189, 194, 215, 221, 222, 250, 262, 270, 292, 294, 297, 299, 433, 467, 475, 479, 496, 497], "q = (1/2, 1/2, 1/2)": [108, 108, 143, 143, 162, 162, 171, 171, 172, 172, 175, 175, 198, 198, 219, 219, 237, 237, 265, 265, 292, 292, 300, 300, 456, 456, 473, 473, 496, 496]}, "dispersion_cm-1": {"(ζ, 0, 0)": {"ζ = 0": [0, 0, 0, 121, 127, 129, 137, 156, 158, 163, 163, 175, 176, 187, 203, 207, 231, 241, 266, 267, 303, 311, 312, 314, 441, 460, 461, 500, 502, 507], "ζ = 1/2*": [103, 119, 148, 149, 153, 155, 157, 165, 167, 177, 179, 185, 195, 210, 214, 218, 220, 250, 265, 268, 292, 294, 298, 298, 433, 467, 475, 479, 496, 497], "ζ = 1": [101, 102, 104, 113, 121, 133, 138, 143, 144, 159, 173, 174, 184, 189, 190, 215, 216, 245, 266, 269, 308, 311, 314, 319, 441, 449, 466, 495, 499, 504]}, "(0, ζ, 0)": {"ζ = 0": [0, 0, 0, 121, 127, 129, 137, 156, 158, 163, 163, 175, 176, 187, 203, 207, 231, 241, 266, 267, 303, 311, 312, 314, 441, 460, 461, 500, 502, 507], "ζ = 1/2*": [57, 65, 80, 120, 128, 135, 136, 145, 155, 159, 168, 169, 182, 189, 199, 210, 224, 243, 266, 268, 308, 308, 313, 318, 445, 451, 465, 496, 500, 505], "ζ = 1": [101, 102, 104, 113, 121, 133, 138, 143, 144, 159, 173, 174, 184, 189, 190, 215, 216, 245, 266, 269, 308, 311, 314, 319, 441, 449, 466, 495, 499, 504]}, "(0, 0, ζ)": {"ζ = 0": [0, 0, 0, 121, 127, 129, 137, 156, 158, 163, 163, 175, 176, 187, 203, 207, 231, 241, 266, 267, 303, 311, 312, 314, 441, 460, 461, 500, 502, 507], "ζ = 1/4*": [37, 40, 59, 104, 108, 132, 146, 148, 157, 159, 163, 177, 182, 189, 200, 203, 234, 240, 266, 267, 305, 309, 313, 313, 444, 457, 466, 494, 502, 506], "ζ = 1/2": [72, 72, 76, 76, 111, 111, 145, 145, 154, 154, 172, 172, 194, 194, 194, 194, 238, 238, 266, 266, 308, 308, 313, 313, 451, 451, 480, 480, 503, 503]}}, "density_of_states": {"bin_width_cm-1": 40, "percent_of_modes": [0, 1, 8, 17, 22, 10, 9, 13, 0, 0, 1, 11, 8]}, "mean_frequency_cm-1": 253, "mean_frequency_by_element_cm-1": {"Zr": 177, "Al": 270, "N": 463}, "debye_temperature_of_the_mean_frequency_K": 485, "widest_gap_cm-1": 114, "branch_groups": [{"branches": 18, "range_cm-1": [0, 252], "kinetic_energy_percent": {"Zr": 93}}, {"branches": 2, "range_cm-1": [260, 271], "kinetic_energy_percent": {"Al": 74, "Zr": 26}}, {"branches": 4, "range_cm-1": [292, 319], "kinetic_energy_percent": {"Al": 87, "Zr": 12}}, {"branches": 6, "range_cm-1": [433, 507], "kinetic_energy_percent": {"N": 96}}], "zero_point_energy_meV_per_atom": 47.0, "vibrational_free_energy_meV_per_atom": {"50 K": 47, "100 K": 45, "200 K": 33, "298 K": 12, "600 K": -94, "1000 K": -291}, "vibrational_entropy_J_per_K_mol_atoms": {"50 K": 1.2, "100 K": 6.2, "200 K": 16.7, "298 K": 24.8, "600 K": 40.9, "1000 K": 53.4}, "isochoric_heat_capacity_J_per_K_mol_atoms": {"50 K": 3.6, "100 K": 11.1, "200 K": 18.8, "298 K": 21.7, "600 K": 24.0, "1000 K": 24.6}, "isochoric_specific_heat_at_298_K_J_per_g_K": 0.344, "mean_on_site_force_constant_N_per_m": {"Zr": 187, "Al": 122, "N": 181}, "rms_displacement_along_one_axis_at_298_K_Å": {"Zr": 0.061, "Al": 0.076, "N": 0.066}, "rms_displacement_along_one_axis_at_0_K_Å": {"Zr": 0.034, "Al": 0.05, "N": 0.053}, "rms_displacement_by_axis_at_298_K_Å": {"Zr": {"a": 0.059, "b": 0.063, "c": 0.061}, "Al": {"a": 0.086, "b": 0.071, "c": 0.068}, "N": {"a": 0.064, "b": 0.068, "c": 0.068}}}, "structure": {"cell": {"a": 3.37, "b": 11.539, "c": 8.996}, "sites": [["Zr", "4c", 0, 0.0451, 0.25], ["Zr", "8f", 0, 0.3733, 0.0423], ["Al", "4c", 0, 0.7474, 0.25], ["N", "4a", 0, 0, 0]], "relaxed_in": "r²SCAN", "starting_structure": "a calculated one from the Materials Project"}, "ground_state": {"method": "r²SCAN", "program": "dft", "energy_above_hull_meV_per_atom": 0, "magnetic_order": "none"}, "notes_on_the_results": {"notes": ["The zone's boundary is listed only where a wave doubles the cell. The softest mode there has 89% of its kinetic energy on Zr, and moves the atoms mostly along b."]}, "run_times": {"this_property": ["r²SCAN single point, 48 runs: from 11 s (10 atoms, 384 k-points) to 70 s (20 atoms, 192 k-points) on 16 vCPUs, summing to 26 min.", "phonopy, phonon spectrum and thermal properties from given force constants (10 atoms): 1 s on 4 vCPUs (Intel Xeon).", "phonopy, phonon density of states from given force constants (10 atoms): 2 s on 4 vCPUs (Intel Xeon).", "phonopy, phonon dispersion from given force constants (10 atoms): 1 s on 4 vCPUs (Intel Xeon).", "Together these used 7.0 vCPU-hours."]}}